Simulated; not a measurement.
{"formula": "Sc4Co2Ag", "space_group": "R-3m", "property": "relaxed structure and formation energy", "method": {"name": "r²SCAN", "program": "dft", "known_error": "On magnetic metals in our tests, it missed measured formation enthalpies by 0.08 eV per atom and volumes by 2% on average. Its competing phases and elements may have used any of our builds. Put on one zero, their energies agreed within 0.13 meV per atom in nine of ten, but about one magnetic run in fifty ended in another state."}, "notes": ["A learned potential took the relaxation's first steps, and DFT finished it. No distortion of lower symmetry was looked for, except any that an order of spins or orbitals brings, so the crystal may be unstable against one.", "The hull is built from a list of measured and predicted phases of these elements, in the same method. Most of those were relaxed by a learned potential and then loosely by DFT, which in a few left the potential's cell as it was.", "In our tests the cohesive energies of 22 transition metals missed by 0.4 eV per atom on average, and a compound carries its elements' errors in proportion.", "The states at the Fermi level are averaged over about 0.1 eV.", "A label such as Sc1 counts that element's sites, in the structure's order.", "The formation energy is relative to hcp Sc (ferromagnetic in r²SCAN, unlike the real metal; the moments lower that metal by about 40 meV per Sc atom), ferromagnetic fcc Co (lower in r²SCAN than its usual form) and fcc Ag.", "Our list of phases has no other structure of this formula, so none was compared.", "r²SCAN puts the magnetic metals Cr, Fe and Co too low in energy beside many of their compounds, so one that has been made can seem unstable, most of all where that element is among its competing phases. In our tests, the formation energies of CoSb, Co₂P, Zr₂Co, HfCo₂, FeGe, FeSi and Cr₃Si lay about 0.1 to 0.2 eV per atom above measured ones, but those of Pt's alloys with Cr or Fe (CrPt₃, FePt, FePt₃ and Fe₃Pt) lay about as far below.", "r²SCAN can give a metal moments that are too large, or that the real one lacks, and can choose the wrong order."], "caution": "Some of these results are doubtful; see the notes after them.", "values": {"formation_energy_eV_per_atom": -0.124, "energy_above_hull_meV_per_atom": 148, "cohesive_energy_eV_per_atom": 4.19, "band_gap_eV": 0.0, "states_at_fermi_level_per_eV_per_atom": 0.6, "unenhanced_sommerfeld_coefficient_mJ_per_K2_per_mol_of_atoms": 1.42, "density_g_per_cm3": 5.23, "volume_Å3_per_atom": 18.39, "magnetic_order": "antiferromagnetic", "kind_of_order_is_decided_in_this_method": true, "net_moment_μB_per_formula_unit": 0.0, "dimensions_of_bonding": 3, "is_polar": false, "nearest_neighbours_Å": {"Sc–Co": 2.63, "Sc–Ag": 2.85}, "neighbours": {"Sc1": "4 Co (1 at 2.63 and 3 at 2.86 Å), 1 Ag at 2.86 Å and 6 Sc (3 at 3.02 and 3 at 3.15 Å)", "Sc2": "4 Co (3 at 2.69 and 1 at 2.83 Å), 3 Ag at 2.85 Å and 6 Sc (3 at 3.15 and 3 at 3.43 Å)", "Co": "8 Sc at 2.63 to 2.86 Å and 3 Ag at 3.14 Å", "Ag": "8 Sc (6 at 2.85 and 2 at 2.86 Å) and 6 Co at 3.14 Å"}, "lowest_mixture_of_other_formulas": [{"formula": "Sc3Co2Ag", "space_group": "P4/mmm", "share_of_atoms": 0.857, "formation_energy_eV_per_atom": -0.317, "structure_is_by_analogy": true}, {"formula": "Sc", "share_of_atoms": 0.143}], "energy_above_that_mixture_meV_per_atom": 148}, "structure": {"cell": {"a": 4.543, "c": 21.599}, "sites": [["Sc", "6c", 0, 0, 0.1322], ["Sc", "6c", 0, 0, 0.3846], ["Co", "6c", 0, 0, 0.2538], ["Ag", "3a", 0, 0, 0]], "relaxed_in": "r²SCAN", "before_relaxation": {"source": "a guess, made by putting other elements into a known structure and scaling its cell", "space_group": "R-3m", "cell": {"a": 4.499, "c": 21.778}, "sites": [["Sc", "6c", 0, 0, 0.128], ["Sc", "6c", 0, 0, 0.379], ["Co", "6c", 0, 0, 0.2525], ["Ag", "3a", 0, 0, 0]]}}, "notes_on_the_results": {"notes": ["In its magnetic order, a distortion strains the crystal by up to 0.3% and shifts atoms by up to 0.01 Å, which is averaged out in the structure that is given."]}, "run_times": {"relaxation_and_ground_state": ["The learned potential PET-OMat, first guess at the structure, which DFT may not use (7 atoms): 10 s on 4 vCPUs (AMD EPYC).", "r²SCAN single point, 6 runs: from 7 s (7 atoms, 256 k-points, light settings) to 33 s (14 atoms, 128 k-points, spin-polarised, light settings) on 4 vCPUs (AMD EPYC), summing to 1.9 min.", "r²SCAN single point, 8 runs (spin-polarised): from 14 s (14 atoms, 128 k-points, light settings) to 46 s (14 atoms, 432 k-points) on 16 vCPUs (AMD EPYC), summing to 3.2 min.", "r²SCAN relaxation, 3 runs (spin-polarised, 5 steps): from 17 s (7 atoms, 320 k-points) to 30 s (14 atoms, 160 k-points) on 16 vCPUs (AMD EPYC), summing to 76 s.", "r²SCAN single point with band energies (14 atoms, 432 k-points, bands at 276 k-points, spin-polarised): 63 s on 16 vCPUs (AMD EPYC).", "Together these used 96 vCPU-minutes."]}}